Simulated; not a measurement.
{"formula": "LuAlB4", "space_group": "Pbam", "property": "orbital make-up of the electronic states", "method": {"name": "r²SCAN, with Löwdin's projections of the states", "program": "our DFT code", "known_error": "In our tests on 61 crystals, our DFT code and VASP agreed within 0.05 eV on a centre and 1 point on a share nine times in ten, but another choice of orbitals often changes a share by 10 to 60% of itself, and typically moves a centre by 0.1 eV, or by 0.3 for an early metal's d and 0.7 for a metal's p."}, "notes": ["Our DFT code projects the states on free atoms' orbitals, made orthogonal by Löwdin's method, and our own script averages over energy, so counts and shares are approximate.", "A shell's centre is the mean energy of the middle 80% of its filled states, over all its element's atoms, and its marks are the means around their 10% and 90% points. Its count includes its share of the bonds, so a formally empty shell has one too.", "Energies are from the Fermi level, and states are counted down to −12 eV, or −17 for Lu 5d, Al 3p and B 2p. A shell may have gaps between its marks, so its centre is a mean and needn't be a level. Weight in a distant band can pull a mark far out, and the centre too.", "Densities of states are of both spins, and are converged to about 5%, except beside narrow peaks and in dips. Those at the Fermi level are averaged over about 0.1 eV, so beside a steep edge they take in its tail.", "The rest of the states lies in shells that aren't named, such as most elements' outer s, or in no orbital, as between the atoms. Most metals' empty p shells aren't projected on, so their neighbours' counts and shares take in part of that weight.", "The d shell of Lu is wide enough to take in part of the neighbours' states, so its weight in the filled states and at the Fermi level can be too high.", "r²SCAN puts Lu's filled 4f levels too high, so their centre is too shallow.", "These states are calculated without spin–orbit coupling, which would split Lu 4f."], "structure": {"cell": {"a": 5.883, "b": 11.403, "c": 3.493}, "sites": [["Lu", "4g", 0.1303, 0.1503, 0], ["Al", "4g", 0.1382, 0.4102, 0], ["B", "4h", 0.0253, 0.6935, 0.5], ["B", "4h", 0.1146, 0.5476, 0.5], ["B", "4h", 0.1324, 0.9694, 0.5], ["B", "4h", 0.2084, 0.8126, 0.5]], "relaxed_in": "r²SCAN", "starting_structure": "a measured one from the Crystallography Open Database"}, "values": {"filled_shells": {"Lu 5d": {"electrons_per_atom": 2.2, "centre_eV": -4.74, "lower_mark_eV": -10.6, "upper_mark_eV": -0.9}, "Lu 4f": {"electrons_per_atom": 14.0, "centre_eV": -4.97, "lower_mark_eV": -5.1, "upper_mark_eV": -4.8}, "Al 3p": {"electrons_per_atom": 1.5, "centre_eV": -7.22, "lower_mark_eV": -13.2, "upper_mark_eV": -2.6}, "B 2p": {"electrons_per_atom": 2.6, "centre_eV": -5.14, "lower_mark_eV": -10.2, "upper_mark_eV": -2.0}}, "states_at_the_fermi_level_per_eV_per_atom": 0.12, "mean_states_per_eV_per_atom_in_ranges_from_the_fermi_level": {"−1.5 to 0 eV": 0.12, "−0.3 to 0 eV": 0.12, "0 to 0.3 eV": 0.12, "0 to 1.5 eV": 0.17}, "shares_at_the_fermi_level_percent": {"B 2p": 45, "Lu 5d": 38, "Al 3p": 6, "Lu 4f": 1, "the rest": 11}, "states_at_the_fermi_level_per_eV_per_atom_of_its_element": {"Lu 5d": 0.28, "Lu 4f": 0.004, "Al 3p": 0.044, "B 2p": 0.083}}, "ground_state": {"method": "r²SCAN", "program": "our DFT code", "energy_above_hull_meV_per_atom": 0, "magnetic_order": "none"}, "notes_on_the_results": {"notes": ["Within 1.5 eV of the Fermi level the density of states, per eV and atom and averaged over about 0.1 eV, is highest (0.21) at the upper end of that range. Within 1.5 eV of the Fermi level it is lowest (0.11) at −0.90 eV."]}, "run_times": {"this_property": ["Our DFT code, r²SCAN single point with density of states (24 atoms, 180 k-points, 1,254-point k-mesh for the density of states): 42 s on 16 vCPUs (AMD EPYC)."]}}